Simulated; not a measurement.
{"material": "amorphous Nb₄₄Si₃₄Ti₂₂ oxide", "family": "optical oxide films and glasses", "design": {"base": "Nb", "second": "Ti", "second_percent": 22, "third": "Si", "third_percent": 34, "fourth": null, "fourth_percent": 0}, "nominal_atomic_percent": {"Nb": 13.66, "O": 68.94, "Si": 10.56, "Ti": 6.83}, "method": "One cell of this glass, which learned potentials quenched from the melt and DFT then relaxed. One cell's values scatter about the glass's. Springs kept the hot anions from pairing. So fast a quench leaves more disorder than a real glass has, and the composition may really crystallise or unmix. VASP then calculated the cells in r²SCAN+rVV10 at one k-point, without spin. A cell counts as relaxed if no force is over 0.15 eV/Å. A learned potential proposes how the ions follow a strain or a field, and directions in which it slides are pinned. That can leave one cell's modulus a fifth too high. The moduli are Voigt's averages, an upper bound. Neighbours are counted within 1.32 times the cation's usual distance to its three nearest anions, and their means are over the cations. The mean bond length averages each kind of bond's median. The formation energy is from the elements' crystals and molecules, whose runs had their own cutoff and k-meshes, with no correction. The electrons' responses are plain r²SCAN's. The spectrum is of independent electrons on a finer mesh, with the empty bands raised by HSE06's shift. Tauc's line is fitted where α is 30,000 to 200,000 per cm, and no gap is given where it ends well below the cells' lowest transitions. The index is at 633 nm, from ε∞ in a finite field, with that spectrum's dispersion.", "check_against_measurements": {"summary": "Against measurements on dense films and bulk glasses of oxides and oxynitrides, this method's mean error, and its root-mean-square error in a change, were: density 1% low and 5% (45 cases); Young's modulus 18% low and 21% (29 cases); index 1% high and 3% (34 cases); dielectric constant κ 3% low and 37% (76 cases); Tauc gap 13% low and 23% (31 cases, and 1 with no value). Over amorphous materials of all sorts, they were 1% high and 2% for 50 bond lengths, and 1% high and 13% for 53 coordination numbers. No formation energy or thermal conductivity was compared.", "properties": {"density": {"bar": "met", "least_change_taken_as_resolved": "12%"}, "Young's modulus": {"bar": "missed, with an error in a change of 21% (23% among films), against a bar of 11% and 64% for predicting no change", "least_change_taken_as_resolved": "26%"}, "refractive index": {"bar": "missed, with an error in a change of 4.1% among films, against a bar of 3.5% and 19% for predicting no change", "least_change_taken_as_resolved": "7%"}, "dielectric constant κ": {"bar": "missed, with an error in a change of 37% (45% among films), against a bar of 15% and 90% for predicting no change", "least_change_taken_as_resolved": "57%"}, "Tauc gap": {"bar": "missed, with an error in a change of 23%, against a bar of 9% and 39% for predicting no change", "least_change_taken_as_resolved": "26%"}, "mean bond length": {"bar": "missed, with an error in a change of 2.7% among films, against a bar of 2% and 22% for predicting no change", "least_change_taken_as_resolved": "4%"}, "mean coordination number": {"bar": "missed, with an error in a change of 13% (15% among films), against a bar of 10% and 69% for predicting no change", "least_change_taken_as_resolved": "17%"}}}, "atoms_in_the_cell": {"Nb": 14, "O": 69, "Si": 10, "Ti": 7}, "density_g_per_cm3": 3.612, "youngs_modulus_gpa": 66.001, "mean_coordination": 4.968, "mean_bond_length_angstrom": 1.849, "formation_energy_ev_per_atom": -2.948, "static_dielectric_constant": 15.585, "refractive_index": 1.992, "tauc_gap_ev": 4.243, "bulk_modulus_gpa": 37.397, "shear_modulus_gpa": 27.367, "electronic_dielectric_constant": 3.792, "hse06_gap_between_levels_at_gamma_ev": 4.224, "failures": [], "structure_from_the_learned_potential": {"cubic_cell_side_angstrom": 11.184, "positions_angstrom": {"Nb": [[11.123, 2.255, 3.667], [8.484, 9.668, 8.859], [1.429, 2.565, 10.002], [5.04, 4.366, 3.658], [8.91, 4.477, 10.852], [8.916, 9.913, 4.943], [8.404, 2.291, 2.121], [1.529, 10.579, 0.224], [4.913, 2.5, 8.736], [5.162, 5.158, 11.058], [6.608, 10.967, 2.374], [10.55, 1.222, 6.825], [3.371, 1.166, 2.929], [2.885, 9.331, 8.29]], "O": [[3.779, 3.832, 5.042], [5.803, 8.456, 4.827], [2.913, 1.851, 9.34], [10.676, 4.829, 0.58], [8.94, 9.005, 3.312], [3.937, 3.766, 7.677], [6.761, 4.147, 4.417], [5.818, 7.852, 7.397], [6.651, 3.063, 8.339], [1.419, 4.458, 9.309], [8.999, 2.336, 0.151], [2.46, 0.655, 1.188], [10.052, 8.169, 8.457], [3.346, 5.902, 11.098], [0.572, 6.773, 10.101], [4.887, 1.265, 7.248], [11.066, 2.494, 5.594], [1.779, 3.506, 0.341], [9.097, 2.463, 3.815], [2.455, 9.029, 0.594], [3.507, 7.669, 8.844], [11.057, 10.326, 0.971], [4.694, 9.752, 9.281], [8.222, 8.181, 0.803], [7.86, 8.969, 6.277], [2.556, 1.925, 6.4], [0.638, 11.056, 7.058], [9.022, 3.721, 9.123], [1.474, 8.449, 7.37], [4.846, 6.072, 4.206], [1.54, 1.275, 3.616], [10.479, 1.531, 1.994], [4.693, 3.54, 10.455], [7.144, 4.842, 11.092], [5.336, 1.099, 10.011], [10.802, 5.617, 7.866], [1.628, 4.413, 6.594], [8.368, 0.236, 1.565], [8.843, 1.769, 7.471], [6.63, 1.86, 2.356], [5.548, 5.868, 9.303], [10.499, 8.891, 5.486], [9.504, 10.473, 7.434], [6.323, 9.046, 2.058], [9.241, 10.53, 10.23], [8.623, 4.229, 1.849], [0.203, 2.744, 8.131], [6.405, 10.258, 0.037], [7.01, 10.805, 8.646], [9.23, 6.148, 9.955], [0.292, 3.982, 3.167], [1.822, 10.251, 9.506], [9.934, 6.863, 2.279], [5.231, 4.992, 1.853], [3.954, 7.808, 2.556], [7.237, 10.832, 4.09], [1.578, 6.469, 1.509], [7.323, 6.417, 5.75], [3.368, 10.438, 6.813], [0.299, 1.075, 10.542], [7.182, 8.408, 9.74], [7.322, 6.881, 2.919], [9.89, 0.323, 5.066], [4.749, 0.022, 2.27], [4.01, 0.683, 4.686], [5.418, 7.589, 0.095], [9.228, 5.204, 4.331], [8.291, 4.168, 6.58], [3.967, 2.829, 2.697]], "Si": [[10.49, 6.693, 9.097], [5.812, 10.798, 9.772], [0.641, 4.359, 7.869], [2.975, 3.513, 6.394], [6.709, 8.614, 0.317], [8.182, 3.197, 7.851], [7.913, 4.998, 5.25], [6.673, 7.858, 6.063], [8.574, 7.736, 2.325], [3.691, 0.746, 6.271]], "Ti": [[11.084, 9.284, 7.102], [5.615, 7.568, 3.294], [1.235, 5.421, 0.057], [9.907, 0.574, 0.391], [5.35, 7.618, 9.128], [10.027, 5.124, 2.689], [3.095, 7.39, 1.085]]}}, "structure_relaxed_by_dft": {"cubic_cell_side_angstrom": 11.157, "positions_angstrom": {"Nb": [[11.081, 2.18, 3.667], [8.41, 9.667, 8.695], [1.416, 2.541, 9.975], [5.016, 4.363, 3.67], [8.885, 4.466, 10.834], [8.933, 9.918, 4.994], [8.376, 2.298, 2.112], [1.467, 10.522, 0.235], [4.895, 2.545, 8.747], [5.167, 5.204, 11.056], [6.606, 10.923, 2.42], [10.538, 1.222, 6.801], [3.373, 1.146, 2.92], [2.881, 9.305, 8.278]], "O": [[3.734, 3.854, 5.028], [5.893, 8.431, 4.751], [2.907, 1.841, 9.305], [10.647, 4.756, 0.519], [8.914, 8.946, 3.376], [3.91, 3.791, 7.673], [6.755, 4.13, 4.387], [5.755, 7.826, 7.338], [6.65, 3.075, 8.353], [1.419, 4.458, 9.304], [8.943, 2.347, 0.13], [2.437, 0.611, 1.178], [10.044, 8.185, 8.434], [3.3, 5.974, 11.097], [0.547, 6.77, 10.124], [4.873, 1.304, 7.261], [11.036, 2.519, 5.583], [1.79, 3.487, 0.344], [9.039, 2.446, 3.814], [2.319, 8.947, 0.662], [3.496, 7.638, 8.842], [10.935, 10.285, 0.942], [4.663, 9.744, 9.264], [8.289, 8.221, 0.789], [7.872, 8.908, 6.353], [2.536, 1.942, 6.398], [0.645, 11.023, 7.104], [9.033, 3.738, 9.096], [1.503, 8.401, 7.324], [4.884, 6.065, 4.269], [1.541, 1.231, 3.616], [10.397, 1.514, 1.98], [4.635, 3.592, 10.453], [7.091, 4.831, 11.095], [5.327, 1.133, 10.017], [10.759, 5.633, 7.875], [1.604, 4.442, 6.588], [8.304, 0.223, 1.521], [8.837, 1.751, 7.477], [6.603, 1.833, 2.374], [5.499, 5.841, 9.25], [10.532, 8.862, 5.444], [9.445, 10.47, 7.209], [6.355, 9.015, 2.029], [9.2, 10.57, 10.044], [8.617, 4.239, 1.843], [0.214, 2.747, 8.122], [6.403, 10.233, 11.157], [6.942, 10.809, 8.562], [9.172, 6.162, 9.953], [0.296, 3.91, 3.154], [1.793, 10.187, 9.504], [9.959, 6.837, 2.252], [5.158, 5.07, 1.886], [3.969, 7.759, 2.554], [7.279, 10.815, 4.139], [1.49, 6.328, 1.612], [7.33, 6.388, 5.737], [3.354, 10.438, 6.819], [0.279, 1.06, 10.523], [7.224, 8.414, 9.649], [7.347, 6.824, 2.837], [9.982, 0.333, 4.973], [4.736, 11.121, 2.301], [4.021, 0.719, 4.692], [5.53, 7.539, 0.045], [9.234, 5.18, 4.321], [8.288, 4.131, 6.553], [3.972, 2.812, 2.679]], "Si": [[10.444, 6.708, 9.106], [5.784, 10.802, 9.737], [0.626, 4.374, 7.868], [2.944, 3.535, 6.389], [6.768, 8.613, 0.291], [8.176, 3.189, 7.844], [7.909, 4.966, 5.229], [6.674, 7.827, 6.041], [8.606, 7.727, 2.316], [3.689, 0.773, 6.277]], "Ti": [[11.097, 9.242, 7.07], [5.645, 7.493, 3.245], [1.236, 5.369, 0.05], [9.826, 0.551, 0.341], [5.334, 7.592, 9.095], [10.047, 5.1, 2.7], [2.943, 7.317, 1.196]]}}, "run_times": ["melt and quench on the learned potential PET-MAD-S 1.6 (with VASP's single points, to correct its pressure), 6 runs (100 to 103 atoms): 3,591 to 7,209 s each on 4 vCPUs (Intel Xeon).", "r²SCAN+rVV10 relaxation in VASP, 6 runs (100 to 103 atoms): 464 to 3,316 s each on 16 vCPUs (AMD EPYC, Intel Xeon).", "r²SCAN response to a field in VASP, 4 runs (100 to 103 atoms): 3,484 to 3,922 s each on 16 vCPUs (AMD EPYC, Intel Xeon).", "r²SCAN response to a field in VASP (again, by damped steps, as the Born charges had missed their sum rule), 2 runs (103 atoms): 3,639 to 8,833 s each on 16 vCPUs (AMD EPYC).", "r²SCAN+rVV10 force constants in VASP, 4 runs (100 to 103 atoms): 642 to 1,808 s each on 16 vCPUs (AMD EPYC).", "r²SCAN+rVV10 elastic constants in VASP, 6 runs (100 to 103 atoms): 952 to 2,631 s each on 16 vCPUs (AMD EPYC, Intel Xeon).", "HSE06 levels in VASP, 4 runs (100 to 103 atoms): 295 to 541 s each on 16 vCPUs (AMD EPYC).", "r²SCAN optical spectrum in VASP, 4 runs (100 to 103 atoms): 727 to 1,623 s each on 16 vCPUs (AMD EPYC, Intel Xeon)."]}